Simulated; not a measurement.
{"formula": "HfVTe4", "space_group": "P2/m", "property": "orbital make-up of the electronic states", "method": {"name": "r²SCAN+rVV10, with Löwdin's projections of the states", "program": "our DFT code", "known_error": "In our tests on 61 crystals, our DFT code and VASP agreed within 0.05 eV on a centre and 1 point on a share nine times in ten, but another choice of orbitals often changes a share by 10 to 60% of itself, and typically moves a centre by 0.1 eV, or by 0.3 for an early metal's d and 0.7 for a metal's p."}, "notes": ["Our DFT code projects the states on free atoms' orbitals, made orthogonal by Löwdin's method, and our own script averages over energy, so counts and shares are approximate.", "A shell's centre is the mean energy of the middle 80% of its filled states, over all its element's atoms, and its marks are the means around their 10% and 90% points. Its count includes its share of the bonds, so a formally empty shell has one too.", "Energies are from the Fermi level, and states are counted down to −17 eV. A shell may have gaps between its marks, so its centre is a mean and needn't be a level. Weight in a distant band can pull a mark far out, and the centre too.", "Densities of states are of both spins, and are converged to about 5%, except beside narrow peaks and in dips. Those at the Fermi level are averaged over about 0.1 eV, so beside a steep edge they take in its tail.", "The rest of the states lies in shells that aren't named, such as most elements' outer s, or in no orbital, as between the atoms. Most metals' empty p shells aren't projected on, so their neighbours' counts and shares take in part of that weight.", "These states are calculated without spin–orbit coupling, which would split Hf 5d and Te 5p.", "The remaining notes are on the crystal's structure and ground state.", "r²SCAN+rVV10 can give a metal moments that are too large, or that the real one lacks, and can choose the wrong order."], "caution": "The crystal's structure or ground state is in some doubt; see the notes after the results.", "values": {"filled_shells": {"Hf 5d": {"electrons_per_atom": 2.9, "centre_eV": null, "lower_mark_eV": null, "upper_mark_eV": -1.0}, "V 3d": {"electrons_per_atom": 3.8, "centre_eV": -1.6, "lower_mark_eV": -3.8, "upper_mark_eV": -0.4}, "Te 5s": {"electrons_per_atom": 1.8, "centre_eV": -10.92, "lower_mark_eV": -11.8, "upper_mark_eV": -7.8}, "Te 5p": {"electrons_per_atom": 4.3, "centre_eV": -2.51, "lower_mark_eV": -4.3, "upper_mark_eV": -0.9}}, "states_at_the_fermi_level_per_eV_per_atom": 0.35, "mean_states_per_eV_per_atom_in_ranges_from_the_fermi_level": {"−1.5 to 0 eV": 0.73, "−0.3 to 0 eV": 0.42, "0 to 0.3 eV": 0.36, "0 to 1.5 eV": 0.37}, "shares_at_the_fermi_level_percent": {"Te 5p": 54, "V 3d": 37, "Hf 5d": 6, "Te 5s": 1, "the rest": 2}, "states_at_the_fermi_level_per_eV_per_atom_of_its_element": {"Hf 5d": 0.13, "V 3d": 0.77, "Te 5s": 0.004, "Te 5p": 0.28}}, "structure": {"cell": {"a": 6.611, "b": 3.795, "c": 7.282, "beta": 107.13}, "sites": [["Hf", "1a", 0, 0, 0], ["V", "1e", 0.5, 0.5, 0], ["Te", "2m", 0.2649, 0, 0.7538], ["Te", "2n", 0.2574, 0.5, 0.2559]], "relaxed_in": "r²SCAN+rVV10", "starting_structure": "a calculated one from the Alexandria database"}, "ground_state": {"method": "r²SCAN+rVV10", "program": "our DFT code", "energy_above_hull_meV_per_atom": 79, "magnetic_order": "ferromagnetic", "kind_of_order_is_decided_in_this_method": false}, "notes_on_the_results": {"notes": ["Part of Hf 5d lies far down, among the s bands, which pull its lower mark down to −8.8 eV, and can pull its centre too, which comes out at −2.91 eV, so neither is given as a value.", "Within 1.5 eV of the Fermi level the density of states, per eV and atom and averaged over about 0.1 eV, is highest (1.27) at the lower end of that range. Within 1.5 eV of the Fermi level it is lowest (0.21) at +0.75 eV.", "The remaining notes are on the crystal's structure and ground state.", "The magnetic order is undecided, since the lowest states are too close to rank with confidence."]}, "run_times": {"this_property": ["Our DFT code, r²SCAN+rVV10 single point with density of states (6 atoms, 270 k-points, 1,870-point k-mesh for the density of states, spin-polarised): 94 s on 16 vCPUs (Intel Xeon)."]}}